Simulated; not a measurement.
{"formula": "In6TeO12", "space_group": "R-3", "property": "dielectric response", "method": {"name": "r²SCAN perturbation theory, at 0 K", "program": "dft", "known_error": "In our tests against measurements, in r²SCAN, electronic permittivities of main-group and closed-shell compounds were typically 4% too high (65 crystals), and static ones under 20 were 4% off (85, mostly measured at room temperature)."}, "notes": ["The indices and the reflectance, at normal incidence, hold well below the gap and above the vibrations, and the polarisability is by Clausius and Mossotti's relation. A single permittivity is a mean over directions, and the single index and the reflectance follow from the mean electronic permittivity. The principal indices are listed lowest first, and the birefringence is their spread.", "Tensors have x along a and y in the plane of a and b, and a Born tensor is that of the atom at its site's listed position, with a row for each direction of the field. An element's sites are numbered in the structure's order.", "The listed frequencies are harmonic, at Γ and transverse, with each degenerate set given once. Stability away from Γ wasn't calculated.", "The values leave out spin–orbit coupling.", "The remaining notes are on the crystal's structure and ground state.", "The gap of an oxide of Zn, Cd, In or tetravalent Sn in r²SCAN is often half the real one."], "structure": {"cell": {"a": 9.479, "c": 9.016}, "sites": [["In", "18f", 0.0361, 0.2507, 0.6447], ["Te", "3a", 0, 0, 0], ["O", "18f", 0.0221, 0.2207, 0.3962], ["O", "18f", 0.0272, 0.1839, 0.8842]], "relaxed_in": "r²SCAN", "starting_structure": "a calculated one from the Materials Project"}, "values": {"static_permittivity": 14.7, "electronic_permittivity": 4.32, "ionic_permittivity": 10.3, "refractive_index": 2.08, "principal_refractive_indices": [2.064, 2.085, 2.085], "birefringence": 0.021, "reflectance_below_the_gap": 0.123, "electronic_polarisability_Å3_per_formula_unit": 29.3, "static_permittivity_tensor": [[15.0, 0, 0], [0, 15.0, 0], [0, 0, 14.0]], "electronic_permittivity_tensor": [[4.35, 0, 0], [0, 4.35, 0], [0, 0, 4.26]], "born_charges_e": [{"site": "In", "mean": 3.43, "tensor": [[3.39, 0.24, -0.06], [0.18, 3.37, -0.17], [-0.13, 0.03, 3.52]]}, {"site": "Te", "mean": 5.18, "tensor": [[5.5, -0.2, 0], [0.2, 5.5, 0], [0, 0, 4.53]]}, {"site": "O1", "mean": -2.14, "tensor": [[-2.26, -0.21, -0.07], [-0.17, -2.14, 0.07], [0.01, 0.03, -2.04]]}, {"site": "O2", "mean": -2.15, "tensor": [[-1.89, 0.41, -0.14], [0.36, -2.31, 0.43], [-0.21, 0.5, -2.24]]}], "infrared_active_frequencies_cm-1": [103, 121, 160, 185, 194, 214, 275, 278, 331, 365, 393, 434, 448, 510, 551, 573, 636, 652], "permittivity_that_each_adds": [0.32, 1.05, 2.89, 0.68, 0.52, 0.15, 0.07, 0.47, 1.29, 0.39, 1.36, 0.09, 0.06, 0.5, 0.08, 0.16, 0.1, 0.15], "other_optical_frequencies_cm-1": [95, 116, 128, 146, 177, 205, 222, 263, 332, 337, 414, 457, 461, 497, 589, 623, 676, 725], "highest_polar_longitudinal_frequency_cm-1": 699}, "ground_state": {"method": "r²SCAN", "program": "dft", "energy_above_hull_meV_per_atom": 4, "magnetic_order": "none"}, "notes_on_the_results": {"notes": ["Of the 10.3 that the ions add to the mean permittivity, 2.89 comes from the vibration at 160 cm⁻¹ (kinetic energy 44% In, 41% O and 15% Te), 1.36 from that at 393 cm⁻¹ (68% O and 26% Te) and 1.29 from that at 331 cm⁻¹ (89% O). The lowest vibration that adds 0.1 or more is at 103 cm⁻¹ (94% In), and adds 0.32. The polar vibrations' mean frequency, weighted by what each adds and taken over inverse squares, is 190 cm⁻¹.", "The lowest optical vibration's kinetic energy is 92% In, and the highest one's 100% O.", "The structure's symmetry forbids piezoelectricity."]}, "run_times": {"this_property": ["r²SCAN DFPT Γ-point phonons, permittivity and Born charges with their ground state (19 atoms, 81 k-points, 81-point k-mesh for the density and further k-points of its own for the field's response): 58 s on 16 vCPUs (AMD EPYC)."]}}